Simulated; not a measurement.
{"formula": "Rb2CuHgF6", "space_group": "I4/mmm", "property": "magnetic ground state among collinear orders", "method": {"name": "r²SCAN+U (U = 3 eV on Cu)", "program": "dft", "known_error": "It can choose the wrong order, or give one to a crystal that really has none, and on three antiferromagnets of divalent Cu in our tests, r²SCAN with a U made the strongest coupling 1.3 to 1.9 times the measured one. Its competing phases and elements may have used any of our builds. Put on one zero, their energies agreed within 0.13 meV per atom in nine of ten, but about one magnetic run in fifty ended in another state."}, "notes": ["The moments are spins alone, and a site's is that within a sphere whose radius is about 0.4 of its atom's shortest bond.", "A label such as F2 counts that element's sites, in the structure's order.", "The values with spin–orbit coupling rest on a further run, with no atom moved and the spins started along c. All the others leave it out.", "In our tests on five chlorides and bromides, the gap in r²SCAN with a U was up to 1.5 eV too narrow. We have tested no fluoride, whose gap may be several eV too narrow.", "With a U, an order of the d orbitals can distort a crystal far more than it really does."], "caution": "Some of these results are doubtful; see the notes after them.", "structure": {"cell": {"a": 6.084, "c": 8.811}, "sites": [["Rb", "4d", 0, 0.5, 0.25], ["Cu", "2a", 0, 0, 0], ["Hg", "2b", 0, 0, 0.5], ["F", "4e", 0, 0, 0.2588], ["F", "8h", 0.2226, 0.2226, 0]], "relaxed_in": "r²SCAN+U (U = 3 eV on Cu)", "starting_structure": "a calculated one from the Open Quantum Materials Database"}, "values": {"magnetic_order": "antiferromagnetic", "kind_of_order_is_decided_in_this_method": true, "net_moment_μB_per_formula_unit": 0.0, "site_moments_μB": {"Cu": [0.78, -0.78], "F2": [0.04, -0.04]}, "with_spin_orbit": {"sizes_of_spin_moments_μB": {"Cu": 0.78}}, "without_it_on_the_same_k_points": {"sizes_of_spin_moments_μB": {"Cu": 0.78}}, "list_of_orders": [{"order": "the ground state's order (spins opposed in all of the Cu–Cu pairs at 6.08 Å and half at 6.16 Å)", "energy_meV_per_magnetic_atom": -1.1}, {"order": "spins opposed in half of the Cu–Cu pairs at 6.08 Å and half at 6.16 Å", "energy_meV_per_magnetic_atom": 0.0}, {"order": "parallel spins", "energy_meV_per_magnetic_atom": 0}, {"order": "spins opposed in none of the Cu–Cu pairs at 6.08 Å and all at 6.16 Å", "energy_meV_per_magnetic_atom": 1.9}]}, "ground_state": {"method": "r²SCAN+U", "program": "dft", "energy_above_hull_meV_per_atom": 0}, "notes_on_the_results": {"notes": ["By their coarse meshes of k-points, the list's energies can be several meV off.", "The crystal's relaxation began in space group Fm-3m with 10 atoms in the primitive cell, and didn't keep that symmetry.", "Spins are opposed in all of the Cu–Cu pairs at 6.08 Å and in half at 6.16 Å. The spins form alternating (1 −1 0) layers, 4.3 Å apart. In the usual cubic axes of the undistorted crystal, they are (100) layers. With its spins parallel, the net moment is 1.00 μB per formula unit, which counts the spin outside the spheres too.", "This is the lowest state found from five collinear starts. The list's distances and energies, per Cu, are from rougher runs with fewer k-points, on the structure relaxed from parallel spins. With the full k-points, and relaxed only where that promised a gain, this state lies 1.1 meV per Cu below parallel spins. Relaxing this order promised next to no gain, so its structure is the one to which the parallel start relaxed. The list leaves out the state without moments, which lies at +882.", "The electrons with a U may settle in several states, and this is the lowest that a search found in this cell. The orbitals with a U have less symmetry than the starting structure, and the atoms were free to follow. A run that starts from free atoms' orbitals, with high parallel spins, ends instead in a metal. That lies 35 meV per atom above the lowest state that a search of the orbitals finds, with both on a starting guess that a learned potential had relaxed and DFT hadn't."]}}